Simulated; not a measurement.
{"material": "amorphous Si₀.₆Sc₀.₄O₁.₈ on Ge", "family": "amorphous insulators on silicon, germanium and other cubic channels", "design": {"channel": "Ge", "host": "Si", "guest": "Sc", "share": 0.4, "nitrogen": 0}, "what": "one periodic stack of amorphous Si₀.₆Sc₀.₄O₁.₈ and Ge(001), with two interfaces", "formula": "Sc20Ge88O106Si30", "method": "A stack is periodic, with two abrupt interfaces on Ge(001), and has no native oxide, interlayer, hydrogen or fixed charge. The insulator has just enough extra anions to take the electrons of the faces' cut bonds. The insulator was melted and quenched between the faces by the learned potential PET-MAD, with every mass set to 25 u, under restraints that keep the channel whole, its back bonds free of anions, the anions apart and the film unpolarised. Then r²SCAN relaxed it for up to about eight steps at one k-point, with the channel's inner planes held, and lined up the two sides by the potentials at their atoms. The insulator's edges are medians over 6 cells of the glass alone, which PET-MAD quenched and r²SCAN relaxed. They are from PBE0 with 1/ε∞ of exact exchange, in one snapshot of PET-MAD's zero-point and 300 K vibrations. The channel's edges are HSE06's at r²SCAN's lattice, with the valence edge raised as spin–orbit coupling raises r²SCAN's. The code is our DFT code, but for the channel's lattice and spin–orbit shift and the glass's ε∞, which are VASP's.", "check_against_measurements": {"summary": "This method failed its check, against internal photoemission from one group on 12 channels and photoemission from seven groups on silicon. Between channels, a change in the insulator's conduction edge over the channel's valence edge was 0.68 eV off (root mean square), where 0.5 was allowed and predicting no change gives 0.70. A change of insulator was 0.69 eV off for electrons, against 0.64, and 0.87 for holes, against 0.92. Without silica, both were about twice as far off as predicting no change. Against internal photoemission, the conduction edges of insulators other than silica lay 0.5 eV too low on silicon, on average, and 0.5 eV too high on germanium. Barriers for holes were 0.7 eV too high on average, and Al₂O₃'s and HfO₂'s on silicon 0.9 to 2.3 eV too high. Nine of the alloy channels weren't compared, SiGe among them. The channel's gap, which the barrier for electrons subtracts, is unchecked, as are the density, the permittivity and the bonds.", "properties": {}}, "caveats": ["The potential feels no long-range field, and it sets where the ions near the interface end up, and so the interface's dipole. Melting eight pairs again in r²SCAN moved their mean barriers by up to 0.7 eV, and the standard errors leave that out.", "A stack has a gap if r²SCAN gives it over 0.3 eV at its one k-point. The others are averaged in, and the mean is unsound if they are the majority.", "By our own rule, a cell is partly crystallised if its cations' strongest Bragg peak is over half a perfect crystal's. Glassy ones have 0.15 to 0.4 of it, and some lie between.", "The hybrid's gaps of these glasses can miss those of real films by about 2 eV either way. Silica's is 9.9 eV against a measured 8.9 (Afanas'ev and Stesmans, 2000)."], "this_stack": {"electron_barrier_ev": 3.316, "hole_barrier_ev": 3.92, "r2scan_gap_at_one_k_point_ev": 0.751}, "mean_of_all_stacks": {"electron_barrier_ev": 3.606, "hole_barrier_ev": 3.629, "percent_with_a_gap": 90.0}, "partly_crystallised": false, "strongest_bragg_peak_of_the_cations": 0.218, "mean_atom_of_the_channel_faces": {"bonds_to_insulator_anions": 2.125, "bonds_to_insulator_cations": 0.0, "bonds_along_the_face": 0.0, "share_with_under_four_bonds": 0.0}, "largest_force_left_ev_angstrom": 0.214, "quench_ps": 14.1, "structure_from_learned_potential": {"lattice_angstrom": [[11.361, 0.0, 0.0], [0.0, 11.361, 0.0], [0.0, 0.0, 33.084]], "sites_fractional": [["Ge", 0.9847, 0.9888, 0.429], ["Ge", 0.2635, 0.2791, 0.43], ["Ge", 0.949, 0.4835, 0.4432], ["Ge", 0.291, 0.7682, 0.4304], ["Ge", 0.5091, 0.974, 0.4313], ["Ge", 0.7992, 0.2481, 0.4302], ["Ge", 0.4885, 0.4639, 0.4281], ["Ge", 0.7696, 0.7761, 0.4236], ["Ge", 0.1154, 0.3932, 0.391], ["Ge", 0.3819, 0.1262, 0.393], ["Ge", 0.1348, 0.8713, 0.3901], ["Ge", 0.3846, 0.6166, 0.3873], ["Ge", 0.6418, 0.3615, 0.3894], ["Ge", 0.889, 0.1225, 0.3806], ["Ge", 0.6279, 0.8751, 0.3808], ["Ge", 0.8951, 0.6268, 0.3873], ["Ge", 0.0119, 0.2585, 0.3433], ["Ge", 0.2538, 0.0051, 0.3468], ["Ge", 0.0096, 0.7549, 0.3436], ["Ge", 0.2479, 0.5007, 0.3449], ["Ge", 0.5049, 0.2466, 0.3459], ["Ge", 0.7525, 0.0036, 0.3414], ["Ge", 0.4997, 0.7457, 0.3427], ["Ge", 0.754, 0.5039, 0.3456], ["Ge", 0.125, 0.125, 0.3005], ["Ge", 0.375, 0.375, 0.3005], ["Ge", 0.125, 0.625, 0.3005], ["Ge", 0.375, 0.875, 0.3005], ["Ge", 0.625, 0.125, 0.3005], ["Ge", 0.875, 0.375, 0.3005], ["Ge", 0.625, 0.625, 0.3005], ["Ge", 0.875, 0.875, 0.3005], ["Ge", 0.0, 0.0, 0.2575], ["Ge", 0.25, 0.25, 0.2575], ["Ge", 0.0, 0.5, 0.2575], ["Ge", 0.25, 0.75, 0.2575], ["Ge", 0.5, 0.0, 0.2575], ["Ge", 0.75, 0.25, 0.2575], ["Ge", 0.5, 0.5, 0.2575], ["Ge", 0.75, 0.75, 0.2575], ["Ge", 0.125, 0.375, 0.2146], ["Ge", 0.375, 0.125, 0.2146], ["Ge", 0.125, 0.875, 0.2146], ["Ge", 0.375, 0.625, 0.2146], ["Ge", 0.625, 0.375, 0.2146], ["Ge", 0.875, 0.125, 0.2146], ["Ge", 0.625, 0.875, 0.2146], ["Ge", 0.875, 0.625, 0.2146], ["Ge", 0.0, 0.25, 0.1717], ["Ge", 0.25, 0.0, 0.1717], ["Ge", 0.0, 0.75, 0.1717], ["Ge", 0.25, 0.5, 0.1717], ["Ge", 0.5, 0.25, 0.1717], ["Ge", 0.75, 0.0, 0.1717], ["Ge", 0.5, 0.75, 0.1717], ["Ge", 0.75, 0.5, 0.1717], ["Ge", 0.125, 0.125, 0.1288], ["Ge", 0.375, 0.375, 0.1288], ["Ge", 0.125, 0.625, 0.1288], ["Ge", 0.375, 0.875, 0.1288], ["Ge", 0.625, 0.125, 0.1288], ["Ge", 0.875, 0.375, 0.1288], ["Ge", 0.625, 0.625, 0.1288], ["Ge", 0.875, 0.875, 0.1288], ["Ge", 0.0096, 0.991, 0.0864], ["Ge", 0.2492, 0.2534, 0.089], ["Ge", 0.9946, 0.5082, 0.0854], ["Ge", 0.2501, 0.7537, 0.0851], ["Ge", 0.5017, 0.0037, 0.0812], ["Ge", 0.7536, 0.246, 0.0844], ["Ge", 0.5079, 0.4961, 0.0848], ["Ge", 0.7405, 0.7619, 0.0829], ["Ge", 0.1341, 0.3882, 0.0481], ["Ge", 0.3586, 0.1282, 0.0437], ["Ge", 0.1348, 0.8785, 0.0386], ["Ge", 0.385, 0.6358, 0.0459], ["Ge", 0.6391, 0.3741, 0.0389], ["Ge", 0.8895, 0.1195, 0.0462], ["Ge", 0.6348, 0.8937, 0.0301], ["Ge", 0.8716, 0.6375, 0.0429], ["Ge", 0.0297, 0.2427, 0.0111], ["Ge", 0.2186, 0.024, 0.9872], ["Ge", 0.986, 0.7665, 0.9993], ["Ge", 0.2725, 0.4964, 0.0048], ["Ge", 0.4705, 0.2821, 0.0046], ["Ge", 0.8153, 0.005, 0.9872], ["Ge", 0.5188, 0.7265, 0.9959], ["Ge", 0.7482, 0.5246, 0.9945], ["O", 0.974, 0.194, 0.7078], ["O", 0.2697, 0.1549, 0.601], ["O", 0.0276, 0.5565, 0.48], ["O", 0.0915, 0.3134, 0.5971], ["Sc", 0.7236, 0.2153, 0.8124], ["Sc", 0.1274, 0.7132, 0.8371], ["Si", 0.409, 0.7967, 0.8298], ["O", 0.6805, 0.2328, 0.7578], ["Sc", 0.0762, 0.2407, 0.8129], ["O", 0.7681, 0.1471, 0.4706], ["O", 0.0463, 0.1034, 0.6196], ["O", 0.3509, 0.4771, 0.8925], ["O", 0.7926, 0.7162, 0.8856], ["O", 0.3993, 0.4178, 0.9817], ["O", 0.3691, 0.5861, 0.7419], ["O", 0.6898, 0.7075, 0.4629], ["O", 0.51, 0.37, 0.733], ["O", 0.9315, 0.5549, 0.6491], ["O", 0.5028, 0.0671, 0.9013], ["O", 0.8887, 0.8803, 0.5976], ["O", 0.8868, 0.8693, 0.977], ["O", 0.2424, 0.7404, 0.4797], ["Si", 0.3247, 0.1658, 0.6467], ["Si", 0.7702, 0.5801, 0.8977], ["O", 0.4036, 0.8988, 0.5751], ["O", 0.8509, 0.5015, 0.8669], ["Si", 0.1655, 0.7464, 0.663], ["O", 0.1946, 0.2284, 0.4746], ["O", 0.5588, 0.446, 0.6114], ["Sc", 0.9366, 0.4861, 0.7823], ["O", 0.7834, 0.5016, 0.4432], ["O", 0.7941, 0.9817, 0.5269], ["Si", 0.4181, 0.1287, 0.9335], ["O", 0.5918, 0.962, 0.6703], ["O", 0.2062, 0.528, 0.9572], ["O", 0.4479, 0.6982, 0.9492], ["O", 0.0343, 0.7934, 0.6512], ["O", 0.6327, 0.1432, 0.6096], ["O", 0.0335, 0.055, 0.4738], ["Si", 0.7652, 0.8381, 0.8601], ["O", 0.2589, 0.8195, 0.6364], ["Si", 0.1329, 0.1776, 0.5885], ["O", 0.6714, 0.5824, 0.8133], ["Si", 0.9704, 0.972, 0.8165], ["O", 0.287, 0.7993, 0.8036], ["O", 0.0016, 0.9623, 0.7115], ["O", 0.3789, 0.6682, 0.5983], ["O", 0.7955, 0.7555, 0.5426], ["O", 0.1587, 0.5998, 0.6518], ["O", 0.2234, 0.7584, 0.9389], ["O", 0.2229, 0.1891, 0.6783], ["Si", 0.7664, 0.6343, 0.7194], ["O", 0.0671, 0.1983, 0.9126], ["O", 0.4963, 0.7413, 0.7939], ["Sc", 0.5472, 0.9906, 0.6131], ["O", 0.8629, 0.0897, 0.9439], ["O", 0.1264, 0.6023, 0.888], ["O", 0.8072, 0.3126, 0.6286], ["Sc", 0.9671, 0.2508, 0.6478], ["O", 0.6672, 0.9074, 0.8864], ["O", 0.0524, 0.0698, 0.8392], ["O", 0.8726, 0.9253, 0.849], ["O", 0.3948, 0.6899, 0.8631], ["O", 0.4197, 0.4859, 0.6736], ["O", 0.2482, 0.5558, 0.8212], ["Si", 0.7233, 0.1955, 0.6416], ["Sc", 0.3553, 0.7696, 0.7448], ["O", 0.1935, 0.7659, 0.7114], ["O", 0.0501, 0.3814, 0.8628], ["Sc", 0.2054, 0.3473, 0.8922], ["O", 0.2786, 0.3927, 0.7322], ["O", 0.1094, 0.1404, 0.5424], ["O", 0.0326, 0.8606, 0.7945], ["Sc", 0.9527, 0.9711, 0.6474], ["Si", 0.782, 0.8854, 0.5639], ["O", 0.6596, 0.6985, 0.7448], ["O", 0.818, 0.523, 0.7451], ["O", 0.8326, 0.1041, 0.6515], ["Si", 0.6961, 0.5665, 0.4744], ["O", 0.7527, 0.5438, 0.5182], ["Si", 0.5853, 0.2485, 0.7229], ["Sc", 0.191, 0.525, 0.764], ["Si", 0.748, 0.0105, 0.482], ["O", 0.1544, 0.1666, 0.9916], ["O", 0.9233, 0.3276, 0.4492], ["O", 0.081, 0.3823, 0.7719], ["O", 0.6091, 0.9793, 0.4743], ["O", 0.3771, 0.3737, 0.4496], ["O", 0.2235, 0.7872, 0.5543], ["O", 0.0584, 0.5767, 0.7216], ["Sc", 0.172, 0.4798, 0.5915], ["O", 0.5092, 0.2158, 0.9582], ["O", 0.395, 0.0433, 0.6557], ["O", 0.4704, 0.4927, 0.8278], ["Si", 0.9964, 0.0824, 0.7385], ["Sc", 0.1848, 0.0933, 0.882], ["O", 0.8879, 0.3184, 0.818], ["O", 0.4271, 0.266, 0.6477], ["O", 0.6376, 0.0842, 0.836], ["Si", 0.3182, 0.7938, 0.5923], ["Si", 0.1852, 0.8713, 0.9113], ["O", 0.1353, 0.9734, 0.9433], ["O", 0.561, 0.5163, 0.4724], ["Si", 0.9093, 0.3707, 0.8641], ["O", 0.4998, 0.1328, 0.7205], ["O", 0.9105, 0.0564, 0.7792], ["Si", 0.6067, 0.4826, 0.8402], ["O", 0.3381, 0.427, 0.6022], ["Sc", 0.1398, 0.638, 0.5194], ["O", 0.7985, 0.5391, 0.9433], ["Sc", 0.1445, 0.278, 0.7203], ["Si", 0.9353, 0.2085, 0.9306], ["Si", 0.7134, 0.6395, 0.5526], ["O", 0.4086, 0.865, 0.4524], ["O", 0.4211, 0.9108, 0.7239], ["O", 0.22, 0.2402, 0.8459], ["O", 0.3083, 0.2036, 0.9155], ["O", 0.4744, 0.9137, 0.8432], ["Si", 0.4819, 0.0092, 0.6959], ["O", 0.067, 0.3874, 0.6754], ["Si", 0.5706, 0.9979, 0.8659], ["Sc", 0.7266, 0.4792, 0.6358], ["O", 0.6273, 0.5383, 0.8888], ["Sc", 0.0167, 0.7749, 0.7397], ["O", 0.3636, 0.0306, 0.9652], ["O", 0.8339, 0.9215, 0.4502], ["O", 0.8673, 0.7351, 0.7167], ["O", 0.7115, 0.8033, 0.8161], ["Sc", 0.9347, 0.6881, 0.607], ["O", 0.7728, 0.6001, 0.5951], ["O", 0.9452, 0.2977, 0.9698], ["O", 0.0515, 0.6094, 0.5728], ["Sc", 0.4351, 0.5458, 0.5649], ["O", 0.6061, 0.5909, 0.984], ["O", 0.2542, 0.0148, 0.4975], ["O", 0.6578, 0.8942, 0.5846], ["O", 0.256, 0.5281, 0.5402], ["Sc", 0.4764, 0.5397, 0.9343], ["O", 0.0216, 0.6698, 0.9594], ["O", 0.5738, 0.6447, 0.55], ["Si", 0.0465, 0.5282, 0.676], ["Si", 0.1499, 0.1096, 0.4969], ["O", 0.0871, 0.8314, 0.879], ["O", 0.8558, 0.2795, 0.8969], ["Si", 0.4408, 0.4023, 0.6348], ["O", 0.656, 0.2607, 0.68], ["O", 0.1139, 0.1404, 0.761], ["Si", 0.4024, 0.4582, 0.7209], ["Si", 0.6363, 0.7065, 0.7918], ["O", 0.7044, 0.5846, 0.6795], ["O", 0.6552, 0.3541, 0.8389], ["Si", 0.1414, 0.6403, 0.9339], ["Sc", 0.3301, 0.8765, 0.5154], ["O", 0.2796, 0.9466, 0.886], ["Si", 0.36, 0.553, 0.8504], ["O", 0.0401, 0.6272, 0.7929]]}, "structure_after_r2scan": {"lattice_angstrom": [[11.361, 0.0, 0.0], [0.0, 11.361, 0.0], [0.0, 0.0, 33.084]], "sites_fractional": [["Ge", 0.9712, 0.9976, 0.4262], ["Ge", 0.2541, 0.2827, 0.4288], ["Ge", 0.9193, 0.499, 0.4429], ["Ge", 0.2752, 0.7702, 0.4298], ["Ge", 0.4922, 0.9762, 0.4285], ["Ge", 0.7872, 0.2547, 0.4266], ["Ge", 0.4738, 0.4705, 0.426], ["Ge", 0.7548, 0.7824, 0.4225], ["Ge", 0.1087, 0.3985, 0.3909], ["Ge", 0.3724, 0.1307, 0.3925], ["Ge", 0.1241, 0.8755, 0.3896], ["Ge", 0.3717, 0.6209, 0.386], ["Ge", 0.63, 0.3674, 0.3893], ["Ge", 0.8804, 0.1289, 0.378], ["Ge", 0.6157, 0.8782, 0.3794], ["Ge", 0.8801, 0.6323, 0.3869], ["Ge", 0.0132, 0.2606, 0.3424], ["Ge", 0.2511, 0.0048, 0.346], ["Ge", 0.0051, 0.7516, 0.3435], ["Ge", 0.2437, 0.497, 0.3433], ["Ge", 0.5016, 0.2459, 0.3451], ["Ge", 0.749, 0.0016, 0.3405], ["Ge", 0.4948, 0.7431, 0.3416], ["Ge", 0.749, 0.5024, 0.345], ["Ge", 0.125, 0.125, 0.3005], ["Ge", 0.375, 0.375, 0.3005], ["Ge", 0.125, 0.625, 0.3005], ["Ge", 0.375, 0.875, 0.3005], ["Ge", 0.625, 0.125, 0.3005], ["Ge", 0.875, 0.375, 0.3005], ["Ge", 0.625, 0.625, 0.3005], ["Ge", 0.875, 0.875, 0.3005], ["Ge", 0.0, 0.0, 0.2575], ["Ge", 0.25, 0.25, 0.2575], ["Ge", 0.0, 0.5, 0.2575], ["Ge", 0.25, 0.75, 0.2575], ["Ge", 0.5, 0.0, 0.2575], ["Ge", 0.75, 0.25, 0.2575], ["Ge", 0.5, 0.5, 0.2575], ["Ge", 0.75, 0.75, 0.2575], ["Ge", 0.125, 0.375, 0.2146], ["Ge", 0.375, 0.125, 0.2146], ["Ge", 0.125, 0.875, 0.2146], ["Ge", 0.375, 0.625, 0.2146], ["Ge", 0.625, 0.375, 0.2146], ["Ge", 0.875, 0.125, 0.2146], ["Ge", 0.625, 0.875, 0.2146], ["Ge", 0.875, 0.625, 0.2146], ["Ge", 0.0, 0.25, 0.1717], ["Ge", 0.25, 0.0, 0.1717], ["Ge", 0.0, 0.75, 0.1717], ["Ge", 0.25, 0.5, 0.1717], ["Ge", 0.5, 0.25, 0.1717], ["Ge", 0.75, 0.0, 0.1717], ["Ge", 0.5, 0.75, 0.1717], ["Ge", 0.75, 0.5, 0.1717], ["Ge", 0.125, 0.125, 0.1288], ["Ge", 0.375, 0.375, 0.1288], ["Ge", 0.125, 0.625, 0.1288], ["Ge", 0.375, 0.875, 0.1288], ["Ge", 0.625, 0.125, 0.1288], ["Ge", 0.875, 0.375, 0.1288], ["Ge", 0.625, 0.625, 0.1288], ["Ge", 0.875, 0.875, 0.1288], ["Ge", 0.0079, 0.9921, 0.0878], ["Ge", 0.2485, 0.2517, 0.0876], ["Ge", 0.9908, 0.5081, 0.0862], ["Ge", 0.2473, 0.7556, 0.0868], ["Ge", 0.4946, 0.0082, 0.0825], ["Ge", 0.7493, 0.2476, 0.0849], ["Ge", 0.5107, 0.4921, 0.0852], ["Ge", 0.7377, 0.7597, 0.0843], ["Ge", 0.1177, 0.3794, 0.0474], ["Ge", 0.3455, 0.1158, 0.0415], ["Ge", 0.127, 0.8765, 0.0398], ["Ge", 0.3816, 0.6322, 0.0504], ["Ge", 0.63, 0.3619, 0.0355], ["Ge", 0.8799, 0.1142, 0.0488], ["Ge", 0.6219, 0.8877, 0.0342], ["Ge", 0.8591, 0.6296, 0.0434], ["Ge", 0.0082, 0.2361, 0.0097], ["Ge", 0.19, 0.018, 0.9858], ["Ge", 0.9715, 0.766, 0.004], ["Ge", 0.265, 0.495, 0.0125], ["Ge", 0.4541, 0.2695, 0.0028], ["Ge", 0.7902, 0.9916, 0.996], ["Ge", 0.503, 0.727, 0.9985], ["Ge", 0.7271, 0.5252, 0.9949], ["O", 0.9052, 0.2143, 0.7061], ["O", 0.2132, 0.1672, 0.602], ["O", 0.9935, 0.572, 0.4808], ["O", 0.0343, 0.3277, 0.596], ["Sc", 0.6737, 0.2079, 0.8108], ["Sc", 0.0968, 0.6799, 0.8476], ["Si", 0.3548, 0.7897, 0.8277], ["O", 0.6276, 0.2436, 0.7576], ["Sc", 0.0112, 0.236, 0.811], ["O", 0.7548, 0.1562, 0.4676], ["O", 0.986, 0.1202, 0.6159], ["O", 0.3353, 0.4723, 0.8941], ["O", 0.7445, 0.7197, 0.8845], ["O", 0.3868, 0.4144, 0.9888], ["O", 0.3033, 0.5863, 0.7468], ["O", 0.6756, 0.7191, 0.4628], ["O", 0.4483, 0.3717, 0.735], ["O", 0.8847, 0.5702, 0.6503], ["O", 0.4434, 0.0812, 0.8926], ["O", 0.8356, 0.8901, 0.5968], ["O", 0.8696, 0.8647, 0.98], ["O", 0.2212, 0.7441, 0.4787], ["Si", 0.263, 0.1738, 0.6485], ["Si", 0.7288, 0.5836, 0.8981], ["O", 0.3582, 0.9124, 0.5755], ["O", 0.8063, 0.4972, 0.8676], ["Si", 0.1119, 0.7646, 0.6609], ["O", 0.1852, 0.2365, 0.4742], ["O", 0.4922, 0.4574, 0.6146], ["Sc", 0.8702, 0.4879, 0.794], ["O", 0.7568, 0.5059, 0.4472], ["O", 0.7707, 0.9897, 0.5239], ["Si", 0.3659, 0.1433, 0.9271], ["O", 0.5363, 0.9713, 0.6679], ["O", 0.2357, 0.5551, 0.9633], ["O", 0.4367, 0.7096, 0.9507], ["O", 0.976, 0.8086, 0.6542], ["O", 0.5679, 0.1656, 0.6096], ["O", 0.0121, 0.0745, 0.4697], ["Si", 0.7118, 0.8407, 0.8587], ["O", 0.1934, 0.8431, 0.6319], ["Si", 0.0795, 0.193, 0.5868], ["O", 0.6367, 0.5793, 0.8149], ["Si", 0.9073, 0.9769, 0.8119], ["O", 0.2314, 0.7847, 0.8022], ["O", 0.9262, 0.9835, 0.7075], ["O", 0.3281, 0.6871, 0.6022], ["O", 0.7345, 0.7692, 0.5429], ["O", 0.107, 0.6184, 0.6513], ["O", 0.2072, 0.7617, 0.9322], ["O", 0.1559, 0.1933, 0.6784], ["Si", 0.7181, 0.6315, 0.7207], ["O", 0.982, 0.1435, 0.9116], ["O", 0.4478, 0.732, 0.7953], ["Sc", 0.4921, 0.0078, 0.6115], ["O", 0.7846, 0.0899, 0.9539], ["O", 0.1107, 0.5702, 0.8981], ["O", 0.7477, 0.3275, 0.6278], ["Sc", 0.91, 0.2702, 0.6458], ["O", 0.6091, 0.9091, 0.8834], ["O", 0.9998, 0.0649, 0.8337], ["O", 0.8181, 0.9298, 0.8473], ["O", 0.3321, 0.6849, 0.8615], ["O", 0.3548, 0.4948, 0.6781], ["O", 0.2064, 0.5094, 0.8294], ["Si", 0.663, 0.2111, 0.6411], ["Sc", 0.2946, 0.7713, 0.7426], ["O", 0.1438, 0.7888, 0.7082], ["O", 0.996, 0.366, 0.8737], ["Sc", 0.172, 0.3716, 0.881], ["O", 0.2172, 0.3914, 0.7364], ["O", 0.0721, 0.16, 0.5395], ["O", 0.9558, 0.8722, 0.7841], ["Sc", 0.8921, 0.99, 0.644], ["Si", 0.7343, 0.902, 0.5613], ["O", 0.6079, 0.6896, 0.7457], ["O", 0.783, 0.5325, 0.7484], ["O", 0.7722, 0.1188, 0.6487], ["Si", 0.6688, 0.579, 0.4753], ["O", 0.7064, 0.5571, 0.5215], ["Si", 0.5287, 0.2549, 0.7235], ["Sc", 0.1259, 0.523, 0.7689], ["Si", 0.7324, 0.0198, 0.4783], ["O", 0.1279, 0.1614, 0.9877], ["O", 0.909, 0.3405, 0.4439], ["O", 0.01, 0.3857, 0.7735], ["O", 0.5943, 0.9885, 0.47], ["O", 0.366, 0.3783, 0.4482], ["O", 0.1842, 0.8, 0.5514], ["O", 0.0184, 0.5963, 0.7232], ["Sc", 0.1103, 0.497, 0.5921], ["O", 0.4617, 0.2253, 0.9516], ["O", 0.3368, 0.053, 0.6571], ["O", 0.4374, 0.4966, 0.8259], ["Si", 0.9237, 0.1006, 0.736], ["Sc", 0.1227, 0.1047, 0.8799], ["O", 0.8371, 0.3086, 0.8245], ["O", 0.3618, 0.2776, 0.6513], ["O", 0.5815, 0.075, 0.8293], ["Si", 0.2684, 0.8104, 0.5916], ["Si", 0.1337, 0.869, 0.9107], ["O", 0.0921, 0.9517, 0.949], ["O", 0.5333, 0.5365, 0.4698], ["Si", 0.8561, 0.3601, 0.8711], ["O", 0.4492, 0.1351, 0.7212], ["O", 0.8418, 0.0755, 0.7782], ["Si", 0.5704, 0.4796, 0.8422], ["O", 0.273, 0.4437, 0.6064], ["Sc", 0.1005, 0.6572, 0.5192], ["O", 0.7708, 0.5497, 0.9431], ["Sc", 0.0807, 0.2881, 0.7201], ["Si", 0.8711, 0.1925, 0.935], ["Si", 0.6573, 0.6524, 0.5541], ["O", 0.3881, 0.8732, 0.4514], ["O", 0.3721, 0.9105, 0.723], ["O", 0.1592, 0.245, 0.8403], ["O", 0.2523, 0.2192, 0.9108], ["O", 0.4124, 0.9091, 0.8422], ["Si", 0.4281, 0.0134, 0.6955], ["O", 0.0166, 0.4037, 0.6754], ["Si", 0.5119, 0.9973, 0.8615], ["Sc", 0.6623, 0.4876, 0.6349], ["O", 0.5883, 0.5371, 0.8903], ["Sc", 0.9542, 0.8063, 0.7285], ["O", 0.3198, 0.037, 0.9568], ["O", 0.8206, 0.9302, 0.4476], ["O", 0.8064, 0.7398, 0.7124], ["O", 0.6614, 0.8019, 0.8148], ["Sc", 0.8803, 0.7, 0.6083], ["O", 0.7143, 0.6178, 0.5978], ["O", 0.9126, 0.2855, 0.9707], ["O", 0.0007, 0.6315, 0.5725], ["Sc", 0.377, 0.5587, 0.5692], ["O", 0.5838, 0.5895, 0.9872], ["O", 0.2212, 0.0203, 0.4988], ["O", 0.6096, 0.9315, 0.579], ["O", 0.2069, 0.5437, 0.5432], ["Sc", 0.4329, 0.5428, 0.9409], ["O", 0.0243, 0.6619, 0.9679], ["O", 0.5176, 0.6526, 0.5514], ["Si", 0.9988, 0.5454, 0.6781], ["Si", 0.1251, 0.1237, 0.4957], ["O", 0.0361, 0.8026, 0.8831], ["O", 0.7931, 0.2788, 0.9047], ["Si", 0.3746, 0.4138, 0.6386], ["O", 0.5977, 0.2722, 0.6804], ["O", 0.0465, 0.1461, 0.7574], ["Si", 0.3391, 0.4602, 0.7251], ["Si", 0.5881, 0.7003, 0.7927], ["O", 0.6528, 0.5699, 0.6834], ["O", 0.6122, 0.3488, 0.8405], ["Si", 0.1387, 0.6383, 0.9397], ["Sc", 0.3016, 0.8824, 0.5137], ["O", 0.2059, 0.954, 0.8811], ["Si", 0.3285, 0.5433, 0.8516], ["O", 0.9981, 0.6045, 0.8063]]}, "definitions": "The barrier for holes is the channel's valence edge less the insulator's, and that for electrons is the insulator's conduction edge less the channel's. By our own rule, the glass's valence edge passes over one filled level for every 20 anions, which in oxides usually puts it 0.2 to 0.7 eV under the highest, and with nitrogen can put it further. Its conduction edge passes over up to as many empty levels that are spread over fewer than ten atoms.", "run_times": ["r²SCAN and HSE06 on the channel's crystal in our DFT code (8 atoms): 44 s on 16 vCPUs (Intel Xeon).", "melt, quench and vibrations of the glass with PET-MAD, 6 runs (112 atoms): 978 to 3,005 s each on 4 vCPUs (AMD EPYC, Intel Xeon).", "r²SCAN relaxation of the glass in our DFT code, 6 runs (112 atoms): 117 to 459 s each on 16 vCPUs (AMD EPYC).", "levels of the glass in our DFT code, once with HSE06 and twice with dielectric-dependent PBE0, 6 runs (112 atoms): 226 to 379 s each on 16 vCPUs (AMD EPYC, Intel Xeon).", "melt and quench of the insulator on the channel with PET-MAD, 10 runs (244 atoms): 617 to 1,587 s each on 16 vCPUs (AMD EPYC, Intel Xeon).", "r²SCAN relaxation of the stack in our DFT code, 10 runs (244 atoms): 232 to 1,167 s each on 16 vCPUs (AMD EPYC, Intel Xeon)."]}